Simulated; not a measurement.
{"formula": "Y4SiCSb", "space_group": "Cmcm", "property": "relaxed structure and formation energy", "method": {"name": "r²SCAN", "program": "dft", "known_error": "On alloys and other crystals with few anions or none in our tests, it missed measured formation enthalpies by 0.05 eV per atom and volumes by 1.5% on average. Its competing phases and elements may have used any of our builds. Put on one zero, their energies agreed within 0.13 meV per atom in nine of ten, but about one magnetic run in fifty ended in another state."}, "notes": ["A learned potential took the relaxation's first steps, and DFT finished it. No distortion of lower symmetry was looked for, except any that an order of spins or orbitals brings, so the crystal may be unstable against one.", "The values with spin–orbit coupling rest on a further run, with no atom moved. All the others leave it out.", "The hull is built from a list of measured and predicted phases of these elements, in the same method. Most of those were relaxed by a learned potential and then loosely by DFT, which in a few left the potential's cell as it was.", "In our tests the cohesive energies of 22 transition metals missed by 0.4 eV per atom on average, and a compound carries its elements' errors in proportion.", "The states at the Fermi level are averaged over about 0.1 eV.", "A label such as Y1 counts that element's sites, in the structure's order.", "Our list of phases has no other structure of this formula, so none was compared."], "structure": {"cell": {"a": 6.692, "b": 15.389, "c": 6.704}, "sites": [["Y", "4c", 0, 0.0817, 0.25], ["Y", "4c", 0, 0.4086, 0.25], ["Y", "8d", 0.25, 0.25, 0], ["Si", "4c", 0, 0.8857, 0.25], ["C", "4c", 0, 0.2474, 0.25], ["Sb", "4c", 0, 0.607, 0.25]], "relaxed_in": "r²SCAN", "before_relaxation": {"source": "a calculated one from the Alexandria database", "space_group": "Cmcm", "cell": {"a": 6.708, "b": 15.406, "c": 6.718}, "sites": [["Y", "4c", 0, 0.0816, 0.25], ["Y", "4c", 0, 0.4084, 0.25], ["Y", "8d", 0.25, 0.25, 0], ["Si", "4c", 0, 0.8853, 0.25], ["C", "4c", 0, 0.2465, 0.25], ["Sb", "4c", 0, 0.6068, 0.25]]}}, "values": {"formation_energy_eV_per_atom": -0.816, "energy_above_hull_meV_per_atom": 45, "cohesive_energy_eV_per_atom": 5.29, "band_gap_eV": 0.0, "states_at_fermi_level_per_eV_per_atom": 0.55, "unenhanced_sommerfeld_coefficient_mJ_per_K2_per_mol_of_atoms": 1.29, "density_g_per_cm3": 4.98, "volume_Å3_per_atom": 24.66, "magnetic_order": "none", "formation_energy_with_spin_orbit_eV_per_atom": -0.816, "band_gap_with_spin_orbit_eV": 0.0, "states_at_fermi_level_with_spin_orbit_per_eV_per_atom": 0.55, "dimensions_of_bonding": 3, "is_polar": false, "nearest_neighbours_Å": {"Y–C": 2.37, "Y–Si": 3.02, "Y–Sb": 3.05}, "neighbours": {"Y1": "1 C at 2.55 Å, 3 Si (1 at 3.02 and 2 at 3.39 Å), 2 Sb at 3.37 Å and 4 Y at 3.51 Å", "Y2": "1 C at 2.48 Å, 3 Sb (1 at 3.05 and 2 at 3.36 Å), 2 Si at 3.36 Å and 4 Y at 3.40 Å", "Y3": "2 C at 2.37 Å (180° apart), 2 Si at 3.16 Å, 2 Sb at 3.23 Å and 8 Y (4 at 3.35, 2 at 3.40 and 2 at 3.51 Å)", "Si": "9 Y at 3.02 to 3.39 Å", "C": "6 Y (4 at 2.37, 1 at 2.48 and 1 at 2.55 Å) [CY₆ octahedron]", "Sb": "9 Y at 3.05 to 3.37 Å"}, "lowest_mixture_of_other_formulas": [{"formula": "Y15Si9C", "space_group": "P6_3mc", "share_of_atoms": 0.397, "formation_energy_eV_per_atom": -0.794, "structure_is_by_analogy": true}, {"formula": "Y3CSb", "space_group": "Cmcm", "share_of_atoms": 0.381, "formation_energy_eV_per_atom": -0.834, "structure_is_from": "OQMD"}, {"formula": "YSb", "space_group": "Fm-3m", "share_of_atoms": 0.133, "formation_energy_eV_per_atom": -1.399, "structure_is_from": "the Materials Project"}, {"formula": "Y3C4", "space_group": "P4/mnc", "share_of_atoms": 0.089, "formation_energy_eV_per_atom": -0.475, "structure_is_from": "the Materials Project"}], "energy_above_that_mixture_meV_per_atom": 45}, "notes_on_the_results": {"notes": ["The formation energy is relative to hcp Y (ferromagnetic in r²SCAN, unlike the real metal; the moments lower that metal by about 40 meV per Y atom), diamond Si, graphite and rhombohedral Sb.", "No lower state came from starting with parallel or opposed spins."]}, "run_times": {"relaxation_and_ground_state": ["The learned potential PET-MAD, first guess at the structure, which DFT may not use (14 atoms): 17 s on 4 vCPUs (AMD EPYC).", "r²SCAN single point, 2 runs (14 atoms): 12 s (120 k-points, light settings) and 20 s (36 k-points, spin-polarised) on 4 vCPUs (AMD EPYC).", "r²SCAN single point, 9 runs: from 9 s (14 atoms, 120 k-points, spin-polarised, light settings) to 32 s (28 atoms, 60 k-points, spin-polarised, light settings) on 16 vCPUs, summing to 2.2 min.", "r²SCAN relaxation (14 atoms, 120 k-points, 6 steps): 14 s on 16 vCPUs (AMD EPYC).", "r²SCAN single point with band energies (14 atoms, 144 k-points, bands at 133 k-points): 18 s on 16 vCPUs (AMD EPYC).", "r²SCAN single point with density of states (14 atoms, 75 k-points, 600-point k-mesh for the density of states): 14 s on 16 vCPUs (AMD EPYC).", "r²SCAN+SOC single point with density of states (14 atoms, 75 k-points, 600-point k-mesh for the density of states): 36 s on 16 vCPUs (AMD EPYC).", "Together these used 60 vCPU-minutes."]}}